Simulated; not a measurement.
{"material": "amorphous SiO₂/largely crystalline HfO₂ with an oxide layer of 75% Ti and 25% Tb", "family": "dipole layers between amorphous silica and largely crystalline hafnia", "design": {"dopant": "Tb", "codopant": "Ti", "share": 75}, "added_cations_1e14_per_cm2": {"Tb": 1.81, "Ti": 5.44}, "method": "Learned potentials made this structure. NEP89 quenched the two films, and PET-MAD relaxed them, and then, with every mass set to 25 u, melted the middle of the stack at 5000 K, held it at 3200 K for 4.5 ps, cooled it to 1400 K in 9 ps and then to 100 K, and relaxed it. r²SCAN in our DFT code at 500 eV (PAW, Γ point, dipole correction) then relaxed it for up to 12 steps, towards 0.12 eV/Å. Atoms tagged 0 stayed where the potentials put them, and those tagged 2 moved as one body. The undoped stacks' and crystalline oxides' values were calculated beforehand in our DFT code, with the same PAW files. A threshold shift is the vacuum step of a blank, which is the same stack with a layer of HfO₂, less this stack's. The learned potential is poor for open 4f shells, so it melted Y in place of Tb, and only the DFT relaxation tells the two apart. There Tb is trivalent, with its 4f electrons held in the core, so their levels are left out of the gap.", "check_against_measurements": "This method missed its check: for six elements, differences between mean shifts were 0.32 V off, where 0.25 was allowed and predicting no change gives 0.44. That supports a large change's direction, and not its size. The other quantities are unchecked. No measured shift was compared for Tb. Measured with Ti alone, in other stacks: about +0.25 V for 1 nm of its oxide (Maeng et al., Applied Physics Letters 96, 082905, 2010).", "limits": "There is no silicon channel, gate metal or fixed charge, and the layer was put at the interface by hand. The potentials have no explicit long-range electrostatics. PET-MAD's energies favour large dipoles more than r²SCAN's do, so it probably exaggerates differences between layers. The slab's free faces can set its gap. The melt's height is fixed by an assumed volume for each oxide, which the added thickness mostly repeats.", "note": "This is one small glass. Its step scatters from glass to glass by 0.6 to 1.2 V, depending on the layer, so only the mean of many is a prediction. A state's shares are as our DFT code divides it among the atoms, and another division would give other shares.", "caution": "Some of these results are doubtful; see the notes after them.", "zero_of_the_shifts": "The blank only adds HfO₂ to HfO₂, which should shift nothing, yet its vacuum step lies 0.26 ± 0.05 V from that of the stack with no layer, for an unknown cause. So the zero of these shifts is unsure by about that much, and those from the blank were mostly more negative than the measured ones. This layer's mean shift is negative from the blank and positive from the stack with no layer, so the calculation doesn't show which way it moves a threshold.", "threshold_shift_of_all_cells_V": {"mean": -0.127, "standard_error": 0.06, "cells": 128, "mean_from_the_stack_with_no_layer": 0.138}, "r2SCAN": {"vacuum_step_hafnia_less_silica_eV": -1.242, "slab_gap_eV": 3.447, "highest_filled_state_shares": {"O": 0.94, "Si": 0.0, "Hf": 0.03, "Tb": 0.01, "Ti": 0.02}, "lowest_empty_state_shares": {"O": 0.21, "Si": 0.0, "Hf": 0.03, "Tb": 0.0, "Ti": 0.75}, "threshold_shift_V": 0.226, "largest_force_left_eV_per_angstrom": 0.104, "dopants": {"Tb": {"effective_coordination_number": 6.03, "oxygen_bond_angstrom": 2.299, "share_of_its_oxygens_on_Si": 0.17, "share_of_its_oxygens_on_Hf": 0.75}, "Ti": {"effective_coordination_number": 4.75, "oxygen_bond_angstrom": 1.889, "share_of_its_oxygens_on_Si": 0.11, "share_of_its_oxygens_on_Hf": 0.78}}, "Si_O_Si_bridges": 45, "oxygens_on_one_Si": 6, "O_O_bonds": 0}, "structure_from_the_learned_potentials": {"cell_angstrom": [10.5, 10.5, 29.0], "elements": "O Si O O O Si Si Si Si O O Si O O O O Si O O O O O O Si O Si O O O O O Si O O O O Si O O Si O O Si O Si Si O O O Si Si Si Si O Si Si O Si O O O Si Si O O O O O O O O O O Hf O O O Hf Hf Hf O O O Hf O O O O Hf Hf Hf Hf O Hf Hf O O O O O Hf Hf O O O Hf Hf Hf O O O O O O O Hf O O O O O O O Hf O O Hf Hf Hf O O Hf O O O O Hf O O O O O O Hf Tb O O O O O Ti Ti Ti O Ti O O Ti Ti O O O O Tb O O O", "tags": "10011101111111000001100011010111011110101011100001010001110100000111000122221112212121111111212211222121222122221112111221121212211122112211221211111111111111111111111", "positions_angstrom": [[4.496, 9.417, 11.95], [4.524, 10.298, 5.91], [1.972, 4.996, 6.456], [3.434, 0.137, 9.898], [2.199, 6.084, 10.647], [4.171, 4.591, 12.65], [3.104, 3.962, 7.026], [9.63, 5.849, 12.087], [5.905, 9.13, 11.201], [0.962, 8.733, 10.144], [7.141, 1.671, 18.068], [0.945, 9.241, 11.692], [4.218, 3.64, 13.943], [7.32, 3.06, 10.533], [4.598, 0.019, 7.548], [3.506, 0.895, 5.247], [0.924, 6.164, 6.922], [7.426, 4.479, 6.303], [9.435, 8.549, 8.62], [0.614, 5.635, 12.718], [7.153, 10.087, 11.651], [1.912, 10.171, 6.852], [0.801, 6.593, 8.491], [9.848, 1.529, 6.254], [1.582, 7.99, 12.525], [7.786, 7.079, 14.469], [3.828, 8.836, 5.686], [8.939, 1.589, 12.016], [4.62, 3.964, 6.359], [10.486, 4.004, 18.32], [4.69, 6.193, 10.061], [10.481, 7.608, 9.483], [3.237, 8.404, 8.205], [3.006, 1.47, 14.94], [8.673, 6.545, 13.204], [3.613, 4.058, 11.197], [3.516, 0.177, 11.54], [7.57, 10.186, 7.504], [7.391, 3.143, 13.269], [2.565, 8.672, 6.73], [9.891, 9.661, 12.023], [9.697, 3.078, 6.661], [8.214, 3.04, 11.891], [6.337, 7.652, 11.64], [5.942, 6.211, 11.09], [2.15, 1.126, 6.13], [9.974, 0.565, 7.568], [9.91, 5.659, 6.538], [6.497, 2.114, 6.891], [3.415, 5.182, 9.999], [7.138, 0.727, 6.32], [8.692, 0.104, 11.423], [8.919, 4.444, 7.009], [8.658, 4.427, 8.628], [4.135, 9.626, 8.833], [7.339, 4.317, 9.516], [5.511, 9.141, 9.607], [1.918, 6.435, 12.228], [6.092, 4.233, 8.506], [1.962, 10.464, 11.987], [2.488, 2.455, 7.026], [8.942, 10.105, 8.386], [6.124, 3.7, 6.962], [1.508, 7.546, 6.248], [8.492, 1.073, 5.475], [7.25, 5.697, 10.325], [8.814, 0.268, 9.829], [9.797, 6.772, 10.726], [3.309, 4.565, 8.492], [6.03, 0.002, 5.374], [0.724, 1.404, 5.397], [8.462, 6.919, 15.977], [3.516, 2.712, 21.935], [5.266, 3.829, 22.216], [0.02, 5.239, 21.734], [5.26, 5.2, 23.685], [7.236, 8.58, 14.284], [7.002, 0.217, 19.565], [7.112, 5.578, 19.735], [7.019, 1.246, 23.326], [7.017, 10.489, 21.744], [10.158, 1.413, 17.977], [1.765, 10.449, 23.698], [6.634, 9.645, 15.828], [7.014, 7.963, 21.927], [5.435, 8.158, 16.541], [1.769, 9.38, 20.052], [5.158, 9.311, 19.938], [5.473, 2.981, 18.181], [3.183, 3.454, 15.975], [10.438, 0.114, 19.629], [0.078, 5.6, 19.595], [3.505, 5.24, 21.735], [4.815, 1.543, 14.223], [8.77, 3.827, 22.219], [8.763, 5.202, 23.686], [1.658, 2.556, 16.809], [5.288, 4.109, 20.023], [8.772, 10.45, 23.696], [5.267, 10.45, 23.699], [5.264, 9.08, 22.226], [3.432, 0.153, 19.627], [3.513, 10.488, 21.742], [3.393, 3.78, 18.181], [0.019, 2.712, 21.937], [3.51, 6.491, 23.32], [1.767, 3.83, 22.223], [8.771, 2.828, 18.607], [0.018, 10.49, 21.738], [0.013, 7.964, 21.93], [5.27, 2.392, 23.746], [1.759, 7.643, 23.749], [8.749, 4.142, 20.172], [4.935, 2.402, 16.348], [5.355, 6.645, 19.912], [3.518, 1.243, 23.326], [7.195, 4.215, 18.229], [8.722, 9.383, 19.961], [6.792, 1.084, 14.988], [1.769, 2.392, 23.753], [5.264, 7.64, 23.748], [8.689, 9.647, 16.318], [5.631, 5.207, 12.317], [7.012, 6.493, 23.315], [7.005, 6.783, 18.013], [7.009, 5.238, 21.73], [3.572, 5.464, 19.583], [8.765, 9.08, 22.222], [0.019, 1.241, 23.326], [2.611, 5.272, 15.792], [9.558, 1.646, 15.191], [8.888, 7.984, 17.873], [7.021, 2.713, 21.932], [8.76, 7.642, 23.747], [2.723, 8.336, 15.771], [1.806, 4.133, 20.11], [1.762, 9.08, 22.223], [3.512, 7.963, 21.936], [3.814, 6.986, 18.064], [3.201, 10.076, 17.71], [1.763, 5.2, 23.696], [8.768, 2.393, 23.753], [5.051, 1.378, 19.424], [0.013, 6.494, 23.32], [1.821, 8.034, 17.952], [4.247, 1.384, 12.295], [6.882, 9.392, 18.04], [4.729, 10.143, 14.996], [10.486, 6.801, 17.859], [8.82, 6.698, 19.713], [10.121, 0.326, 16.379], [2.967, 10.129, 15.847], [8.015, 2.45, 14.864], [1.106, 10.282, 15.655], [1.571, 2.955, 18.528], [5.278, 4.97, 16.72], [1.78, 1.411, 19.56], [5.446, 7.92, 18.438], [6.993, 5.394, 16.471], [3.258, 5.947, 13.062], [6.479, 6.109, 14.763], [9.197, 4.318, 11.764], [7.971, 3.873, 15.956], [4.136, 6.671, 15.473], [1.851, 6.578, 19.674], [10.49, 9.389, 18.018], [8.74, 1.405, 20.035]]}, "structure_after_r2SCAN": {"cell_angstrom": [10.5, 10.5, 29.0], "elements": "O Si O O O Si Si Si Si O O Si O O O O Si O O O O O O Si O Si O O O O O Si O O O O Si O O Si O O Si O Si Si O O O Si Si Si Si O Si Si O Si O O O Si Si O O O O O O O O O O Hf O O O Hf Hf Hf O O O Hf O O O O Hf Hf Hf Hf O Hf Hf O O O O O Hf Hf O O O Hf Hf Hf O O O O O O O Hf O O O O O O O Hf O O Hf Hf Hf O O Hf O O O O Hf O O O O O O Hf Tb O O O O O Ti Ti Ti O Ti O O Ti Ti O O O O Tb O O O", "tags": "10011101111111000001100011010111011110101011100001010001110100000111000122221112212121111111212211222121222122221112111221121212211122112211221211111111111111111111111", "positions_angstrom": [[4.462, 9.439, 11.952], [4.524, 10.298, 5.91], [1.972, 4.996, 6.456], [3.407, 0.131, 9.878], [2.124, 6.091, 10.625], [4.066, 4.573, 12.599], [3.104, 3.962, 7.026], [9.54, 5.842, 12.07], [5.866, 9.105, 11.21], [0.94, 8.713, 10.151], [6.829, 1.744, 17.974], [0.906, 9.238, 11.688], [4.028, 3.65, 13.902], [7.302, 3.033, 10.492], [4.598, 0.019, 7.548], [3.506, 0.895, 5.247], [0.924, 6.164, 6.922], [7.426, 4.479, 6.303], [9.435, 8.549, 8.62], [0.526, 5.643, 12.705], [7.137, 10.036, 11.631], [1.912, 10.171, 6.852], [0.801, 6.593, 8.491], [9.848, 1.529, 6.254], [1.523, 7.985, 12.527], [7.588, 7.071, 14.375], [3.828, 8.836, 5.686], [8.878, 1.573, 12.017], [4.62, 3.964, 6.359], [10.194, 4.045, 18.21], [4.628, 6.186, 10.048], [10.461, 7.595, 9.481], [3.237, 8.404, 8.205], [2.749, 1.466, 14.828], [8.554, 6.556, 13.153], [3.491, 4.047, 11.163], [3.472, 0.182, 11.514], [7.57, 10.186, 7.504], [7.226, 3.101, 13.201], [2.565, 8.672, 6.73], [9.857, 9.651, 12.024], [9.697, 3.078, 6.661], [8.14, 3.011, 11.879], [6.228, 7.608, 11.659], [5.876, 6.171, 11.075], [2.15, 1.126, 6.13], [9.974, 0.565, 7.568], [9.91, 5.659, 6.538], [6.497, 2.114, 6.891], [3.343, 5.191, 9.984], [7.138, 0.727, 6.32], [8.66, 0.087, 11.416], [8.919, 4.444, 7.009], [8.658, 4.427, 8.628], [4.135, 9.626, 8.833], [7.332, 4.313, 9.509], [5.49, 9.123, 9.614], [1.83, 6.433, 12.199], [6.092, 4.233, 8.506], [1.924, 10.458, 11.971], [2.488, 2.455, 7.026], [8.942, 10.105, 8.386], [6.124, 3.7, 6.962], [1.508, 7.546, 6.248], [8.492, 1.073, 5.475], [7.211, 5.684, 10.334], [8.806, 0.263, 9.828], [9.743, 6.75, 10.699], [3.309, 4.565, 8.492], [6.03, 0.002, 5.374], [0.724, 1.404, 5.397], [8.205, 6.912, 15.905], [3.206, 2.811, 21.817], [4.956, 3.928, 22.098], [-0.291, 5.338, 21.616], [4.949, 5.299, 23.567], [7.022, 8.567, 14.195], [6.682, 0.299, 19.45], [6.816, 5.651, 19.626], [6.709, 1.345, 23.208], [6.707, 10.588, 21.626], [9.818, 1.436, 17.851], [1.455, 10.549, 23.58], [6.377, 9.63, 15.73], [6.704, 8.062, 21.809], [5.186, 8.138, 16.412], [1.467, 9.454, 19.933], [4.846, 9.389, 19.837], [5.173, 3.052, 18.078], [2.861, 3.466, 15.858], [10.138, 0.184, 19.512], [-0.214, 5.65, 19.482], [3.194, 5.339, 21.617], [4.605, 1.57, 14.211], [8.46, 3.927, 22.101], [8.453, 5.301, 23.568], [1.34, 2.575, 16.702], [4.98, 4.202, 19.899], [8.462, 10.549, 23.578], [4.957, 10.55, 23.581], [4.954, 9.18, 22.108], [3.131, 0.205, 19.512], [3.203, 10.587, 21.624], [3.091, 3.843, 18.055], [-0.291, 2.812, 21.819], [3.2, 6.59, 23.202], [1.457, 3.929, 22.105], [8.471, 2.884, 18.498], [-0.292, 10.589, 21.62], [-0.298, 8.063, 21.812], [4.96, 2.492, 23.628], [1.449, 7.742, 23.632], [8.458, 4.225, 20.052], [4.634, 2.445, 16.263], [5.062, 6.736, 19.802], [3.208, 1.342, 23.208], [6.901, 4.277, 18.137], [8.406, 9.457, 19.816], [6.548, 1.101, 14.968], [1.459, 2.491, 23.635], [4.954, 7.739, 23.63], [8.405, 9.629, 16.252], [5.545, 5.126, 12.26], [6.701, 6.592, 23.197], [6.725, 6.843, 17.915], [6.699, 5.338, 21.612], [3.274, 5.544, 19.464], [8.454, 9.18, 22.104], [-0.292, 1.34, 23.208], [2.311, 5.281, 15.681], [9.31, 1.604, 15.091], [8.612, 8.024, 17.827], [6.71, 2.813, 21.814], [8.45, 7.742, 23.629], [2.49, 8.348, 15.644], [1.505, 4.213, 19.991], [1.452, 9.18, 22.105], [3.202, 8.062, 21.818], [3.537, 7.002, 17.934], [2.937, 10.106, 17.592], [1.453, 5.3, 23.579], [8.458, 2.492, 23.635], [4.727, 1.457, 19.312], [-0.298, 6.594, 23.202], [1.543, 8.077, 17.809], [4.162, 1.421, 12.246], [6.528, 9.467, 17.931], [4.488, 10.158, 14.92], [10.193, 6.84, 17.758], [8.535, 6.775, 19.624], [9.848, 0.297, 16.297], [2.71, 10.144, 15.724], [7.788, 2.446, 14.828], [0.836, 10.256, 15.575], [1.29, 3.023, 18.414], [5.032, 5.018, 16.602], [1.476, 1.474, 19.427], [5.154, 7.978, 18.317], [6.754, 5.424, 16.377], [3.186, 5.955, 13.01], [6.29, 6.079, 14.629], [9.116, 4.298, 11.796], [7.749, 3.863, 15.931], [3.882, 6.66, 15.331], [1.557, 6.65, 19.56], [10.213, 9.43, 17.926], [8.438, 1.484, 19.935]]}, "notes_on_the_results": {"known_limit": "Where our DFT code holds a lanthanide's 4f shell in the core, it uses pslibrary's PAW files with an added f projector. That projector was set by agreement with VASP, so a repeat in VASP isn't wholly independent. "}, "run_times": ["melt and quench of 2 cells with the learned potential PET-MAD, 64 runs (167 atoms): 2,082 to 5,155 s each on 4 vCPUs (AMD EPYC, Intel Xeon).", "r²SCAN relaxation in our DFT code, 128 runs (167 atoms): 120 to 1,335 s each on 16 vCPUs (AMD EPYC, Intel Xeon).", "HSE06 single point in our DFT code, 4 runs (167 atoms): 457 to 1,070 s each on 16 vCPUs (AMD EPYC, Intel Xeon)."]}